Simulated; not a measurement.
{"formula": "Na2MnP2O7", "space_group": "P-1", "property": "band gap", "method": {"name": "HSE06, without phonons or spin–orbit coupling", "program": "dft", "known_error": "We have no test on such salts of divalent manganese, and in our tests on ten ionic halides without moments, to which it gave 4 to 6 eV, HSE06 was 1.1 to 2.6 eV narrower than the measured band gap."}, "notes": ["Whether the gap is direct is judged in the zone of the magnetic cell, which is twice as large as the crystal's primitive cell and folds its bands.", "Excitations within a partly filled d shell can absorb light far below this gap.", "The remaining notes are on the crystal's structure and ground state.", "r²SCAN+U can choose the wrong magnetic order, or give one to a crystal that really has none."], "structure": {"cell": {"a": 5.319, "b": 6.569, "c": 9.407, "alpha": 109.88, "beta": 95.32, "gamma": 106.5}, "sites": [["Na", "2i", 0.1275, 0.2827, 0.0367], ["Na", "2i", 0.349, 0.645, 0.7316], ["Mn", "2i", 0.0865, 0.0975, 0.3611], ["P", "2i", 0.2552, 0.6627, 0.3899], ["P", "2i", 0.4288, 0.8267, 0.1318], ["O", "2i", 0.0616, 0.7998, 0.4187], ["O", "2i", 0.1005, 0.406, 0.3303], ["O", "2i", 0.2644, 0.9878, 0.164], ["O", "2i", 0.2718, 0.0458, 0.8261], ["O", "2i", 0.3254, 0.6412, 0.9713], ["O", "2i", 0.3773, 0.6822, 0.2434], ["O", "2i", 0.4852, 0.744, 0.524]], "relaxed_in": "r²SCAN+U (U = 1.7 eV on Mn)", "starting_structure": "a calculated one from the Materials Project"}, "values": {"band_gap_eV": 5.27, "gap_type": "indirect", "least_direct_gap_eV": 5.31, "sizes_of_the_largest_moments_within_atomic_spheres_μB": {"Mn": 4.26}}, "ground_state": {"method": "r²SCAN+U", "program": "dft", "energy_above_hull_meV_per_atom": 3, "band_gap_eV": 4.26, "magnetic_order": "antiferromagnetic"}, "run_times": {"this_property": ["HSE06 single point with band energies (48 atoms, 12 k-points, bands at 6 k-points, spin-polarised): 81 s on 32 vCPUs (AMD EPYC)."]}}